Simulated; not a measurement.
{"property": "capture of carriers at a defect's level", "host": "diamond", "formula": "C", "space_group": "Fd-3m", "defect": "As on a site of C next to Ge on a site of C", "symbol": "As_C–Ge_C", "level": "(+1/0)", "series": ["Capture at the levels of As_C–Ge_C in diamond", "Capture at the (+1/0) level of As_C in diamond, alone and with a neighbouring defect", "Capture at the (+1/0) level of Ge_C in diamond, alone and with a neighbouring defect"], "method": "Every value is calculated by DFT, and not measured, in our plane-wave PAW DFT code. Each is under its method's name: the screened hybrid HSE06; DD-r²SCAN, which is r²SCAN with a share of 1/ε∞ = 0.173 of unscreened exact exchange; the middle-range hybrid HISS; or plain r²SCAN, whose gap is too narrow. The cell has 216 sites, on r²SCAN's lattice, with a shifted 2×2×2 k-mesh and smooth cutoffs centred on 390 eV (HSE06, DD-r²SCAN, HISS and r²SCAN). Each charge's start came from a search of many sites, shapes and spins in r²SCAN and HSE06, on an earlier build. HSE06 relaxed those starts. To find two states that a downhill path joins, one charge's structure is then given the other charge and relaxed. Each method relaxed both states at those spins, and followed each along the line through the minima, with closed shells kept unpolarised. Lower electronic states were searched for at both minima's structures, and not at the other points. The points take a looser SCF tolerance than the default, which moved a test's energy by under 0.2 meV. Where the carrier leaves its orbital on the defect, the difference of the two curves is extended as a straight line. Levels have Kumagai and Oba's correction (Phys. Rev. B 89, 195205), and count from that method's own band edges. Cross-sections follow Alkauskas, Yan and Van de Walle (Phys. Rev. B 90, 075202), on each method's anharmonic curves. All take HSE06's electron–phonon coupling with the bands within 26 meV of the edge, uncorrected for the cell's charge, and a point charge's Sommerfeld factor at HSE06's harmonic mean mass. That analysis is by our own code. There is no spin–orbit coupling, dispersion term, vibrational entropy or narrowing of the gap by vibrations.", "lab_check": {"result": "This kind missed most of the marks that were set before it was compared with measurements. Only its levels passed. The figures are HSE06's, mostly for Si, Ge and GaN, and no gate oxide or silicon nitride was checked.", "levels": "Passed in HSE06 and DD-r²SCAN, and missed in the other two. 55 of 57 were found, and missed by 0.13 eV on average (10% of the gap), and by up to 0.67. DD-r²SCAN's missed by 0.13, HISS's by 0.18 and r²SCAN's by 0.28. Differences within a host missed by 0.14 eV, which is 90% of their mean size, though those over 0.2 eV had the right sign in 93% of pairs. The only three in oxides (Ga₂O₃ and ZnO) were all about 0.4 eV too shallow (34 to 71% of their depth). HSE06's gaps of GaN and AlN are 8% too narrow, and the other hybrids' 5 to 16% too wide. Oxides' gaps may be further off.", "relaxation_energies": "Missed. 20 were too large by 0.17 eV on average (53% of the measured mean), as an offset and not a factor, and the other hybrids' were larger still. In GaN about 0.07 eV of that comes from how the measured ones are defined. Changes within a host were good to 28%, and those over 0.1 eV had the right sign in 96% of pairs. Ten phonon energies were 37% too low, largely as they leave out the ions beyond the cell.", "light": "Missed. All 16 energies were too low, by 0.45 eV on average (17%; DD-r²SCAN's missed by 12% and HISS's by 11%) and by up to 1.3 in ZnO, though changes over 0.2 eV within a host all had the right sign. Ten widths in GaN were within 11% on average, but their order was unreliable.", "cross_sections": "Missed badly. 30 of 44 got a value. The 16 that release under three times their relaxation energy were off by a median factor of 10, and by up to 10⁵. The other 14 were off by a median factor of about 6,000, and by up to 10¹⁰ or more, nearly all too low, as were all 7 at attractive centres.", "barriers": "Missed. The cross-sections' own had a value for only 11, which missed by 0.02 eV on average, or as much as their size. Of the 16 classical barriers on the curves, 8 were under 0.1 eV, and the rest were 0.12 to 2.3 eV. So a high barrier or a small cross-section here doesn't show that the real capture is slow."}, "known_error": "A random sample, of 69 levels of 25 defects, was repeated in HSE06 in a cell about twice as large, at one k-point. In gaps over 2 eV the levels moved by 0.3% of the gap on average, the relaxation energies by 1.5% of their mean and the barriers by 5% of theirs. In narrower gaps those were 1.3%, 7% and 27%, the last mostly in a few cases. Cross-sections typically moved under twofold, but at worst by over 10⁵ (in Ge). By the later, fuller set of those repeats, about one in nine distances between the minima, and one in seven Huang–Rhys factors, moved by 10% or more. Searching 26 crossings in all coordinates changed their barriers by about 20% of their mean, and lowered 5 by over 0.1 eV. In a small cell, VASP's HSE06 repeated 172 sums of the two relaxation energies to 0.3% of their mean in the wider gaps, and to 0.5% in the narrower. In one more it ended in another electronic state, and was 55% higher. A barrier that rests on an extended curve is rough. Searching 61 defects again, with three times the random moves, found a lower state at 7 of their 183 stable charges (4%).", "definitions": "Q is the mass-weighted distance along the straight line from the higher charge's minimum (x = 0) to the lower's (x = 1). A charge's relaxation energy is its energy at the other's structure above its own minimum. Its phonon energy is from the cell's curvature along Q about that minimum, and its Huang–Rhys factor counts the phonons in its relaxation. A barrier on the curves is the least classical energy at which the two states meet, with the carrier at its band's edge. Tunnelling or a crossing off the line can make a real activation energy far lower, and a repulsive centre's field adds to it. Marcus's is (released − λ)²/4λ, for the mean relaxation energy λ, where the two are within twofold. A capture is inverted if it releases more than the final charge's relaxation energy. Light's energies are vertical ones, between the level and that band's edge. They're given where they lie in the gap and both charges keep the carrier on the defect, and don't show that it glows. A width is at half height, for a Gaussian. It takes one vibration along the line for all those in the cell, and so is narrower than they would give wherever soft and stiff ones both take part. A cross-section is for direct capture by many phonons alone, into one final structure, and is the coefficient over √(3kT/m), with the density-of-states mass. It leaves out capture through excited or hydrogen-like states, other vibrations, Auger capture and light, so a real one can be far larger. The carrier is taken to be in its band, though many oxides trap holes by themselves. A host's atom between the sites, with an empty site beside it, has sometimes just swung aside by about 1 Å, with its bonds whole. A small v is a vacancy.", "notes_with_values_in_HSE06_unless_they_name_another_method": ["Some of these results are doubtful; see the notes after them."], "band_gap_eV": {"HSE06": 5.29, "DD-r²SCAN": 5.59, "HISS": 6.02, "r²SCAN": 4.36}, "level_above_valence_band_eV": {"HSE06": 4.79, "DD-r²SCAN": 4.93, "HISS": 5.4, "r²SCAN": 4.11}, "distance_between_the_minima_u½Å": {"HSE06": 1.87, "DD-r²SCAN": 1.86, "HISS": 1.92, "r²SCAN": 1.67}, "longest_move_of_an_atom_Å": {"HSE06": 0.15, "DD-r²SCAN": 0.15, "HISS": 0.16, "r²SCAN": 0.14}, "states": [{"charge": 1, "net_spin_μB": 0, "structure_in_HSE06": "One As lies on a 4-fold site of C, with 3 C at 1.75 Å and 1 Ge at 2.03 Å. One Ge lies 0.31 Å from a 4-fold site of C, with 3 C at 1.75 Å and 1 As at 2.03 Å. Those two atoms are 2.03 Å apart.", "relaxation_energy_eV": {"HSE06": 0.5, "DD-r²SCAN": 0.53, "HISS": 0.58, "r²SCAN": 0.42}, "phonon_energy_meV": {"HSE06": 34, "DD-r²SCAN": 36, "HISS": 36, "r²SCAN": 35}, "Huang_Rhys_factor": {"HSE06": 15.0, "DD-r²SCAN": 15.0, "HISS": 16.0, "r²SCAN": 12.0}}, {"charge": 0, "net_spin_μB": 1, "structure_in_HSE06": "One As lies 0.35 Å from a 4-fold site of C, with 3 C at 1.78 Å and 1 Ge at 2.05 Å. One Ge lies on a 4-fold site of C, with 3 C at 1.76 Å and 1 As at 2.05 Å. Those two atoms are 2.05 Å apart.", "relaxation_is_a_rough_one_from_an_extended_curve_in": "HSE06, DD-r²SCAN, HISS and r²SCAN", "relaxation_energy_eV": {"HSE06": 0.38, "DD-r²SCAN": 0.41, "HISS": 0.49, "r²SCAN": 0.3}, "phonon_energy_meV": {"HSE06": 34, "DD-r²SCAN": 35, "HISS": 37, "r²SCAN": 32}, "Huang_Rhys_factor": {"HSE06": 11.0, "DD-r²SCAN": 12.0, "HISS": 13.0, "r²SCAN": 9.5}}], "electron_capture": {"reaction": "As_C–Ge_C(+1) + e⁻ → As_C–Ge_C(0)", "centre": "attractive", "energy_released_eV": {"HSE06": 0.5, "DD-r²SCAN": 0.66, "HISS": 0.62, "r²SCAN": 0.25}, "barrier_rests_on_an_extended_curve_in": "HSE06, DD-r²SCAN, HISS and r²SCAN", "barrier_on_the_curves_eV": {"HSE06": 0.01, "DD-r²SCAN": 0.05, "HISS": 0.01, "r²SCAN": 0.0}, "Marcus's_barrier_eV": {"HSE06": 0.0, "DD-r²SCAN": 0.02, "HISS": 0.0, "r²SCAN": 0.01}, "absorbed_light_that_frees_the_carrier_eV": {"HSE06": 1.01, "DD-r²SCAN": 1.19, "HISS": 1.2, "r²SCAN": 0.66}, "doubts_on_the_cross_section": "A value over 8.8e-14 cm² passes what s-wave scattering allows at 300 K, so it only shows that the capture is very fast.", "direct_multiphonon_cross_section_at_300_K_cm²": {"HSE06": 4.4e-13, "DD-r²SCAN": 1.7e-13, "HISS": 4e-13, "r²SCAN": 3.4e-13}, "its_range_among_the_hybrids_in_decades": 0.4, "in_HSE06": {"coupling_eV_per_u½Å": 0.064, "coupling_taken_at": "As_C–Ge_C(0)", "Sommerfeld_factor_at_300_K": 17.0, "coefficient_at_300_K_cm³_per_s": 7.4e-06, "cross_section_cm²": {"150 K": 8.6e-13, "450 K": 2.9e-13}, "its_activation_energy_near_300_K_eV": -0.03}}, "hole_capture": {"reaction": "As_C–Ge_C(0) + h⁺ → As_C–Ge_C(+1)", "centre": "neutral", "energy_released_eV": {"HSE06": 4.79, "DD-r²SCAN": 4.93, "HISS": 5.4, "r²SCAN": 4.11}, "barrier_on_the_curves_eV": {"HSE06": "over 2.5", "DD-r²SCAN": "over 2.5", "HISS": "over 2.5", "r²SCAN": "over 2.5"}, "Marcus's_barrier_eV": {"HSE06": "over 2.5", "DD-r²SCAN": "over 2.5", "HISS": "over 2.5", "r²SCAN": "over 2.5"}, "emitted_light_eV": {"HSE06": 4.29, "DD-r²SCAN": 4.4, "HISS": 4.82, "r²SCAN": 3.69}, "its_width_at_0_K_eV": {"HSE06": 0.32, "DD-r²SCAN": 0.33, "HISS": 0.34, "r²SCAN": 0.3}, "doubts_on_the_cross_section": "In HSE06 the capture releases over three times its relaxation energy, where one vibration gives far too little, and other routes usually take over.", "direct_multiphonon_cross_section_at_300_K_cm²": {"HSE06": "under 1e-24", "DD-r²SCAN": "under 1e-24", "HISS": "under 1e-24", "r²SCAN": "under 1e-24"}, "in_HSE06": {"coupling_eV_per_u½Å": 0.053, "coupling_taken_at": "As_C–Ge_C(0)", "Sommerfeld_factor_at_300_K": 1.0}}, "agreement_between_methods": {"the_level_lies": {"in the gap's upper half": "HSE06, DD-r²SCAN, HISS and r²SCAN"}, "the_lower_barrier_on_the_curves_is": {"the electron's": "HSE06, DD-r²SCAN, HISS and r²SCAN"}, "the_electron's_capture_is": {"inverted": "HSE06, DD-r²SCAN and HISS", "not inverted": "r²SCAN"}, "the_hole's_capture_is": {"inverted": "HSE06, DD-r²SCAN, HISS and r²SCAN"}, "range_of_λ_among_the_hybrids_as_percent_of_its_mean": 19}, "atoms_in_HSE06": {"orbital_that_takes_the_carrier": "By Löwdin's projections at x = 0.5 and one k-point, which can make like atoms differ, it has 20% on As1 (mostly p), 8% on C5 (mostly p), 8% on C4 (mostly p) and 8% on C6 (mostly p), and 15% on the half of the atoms that is furthest from the defect.", "bonds_and_near_distances_that_change_most_Å_from_+1_to_0": ["C6–As1 1.751 → 1.783", "C5–As1 1.751 → 1.783", "C4–As1 1.751 → 1.783", "C9–C4 1.528 → 1.502", "C7–C6 1.528 → 1.502", "C8–C4 1.528 → 1.502"], "columns": "atom | place at x = 0, in Å from the defect's middle | move to x = 1, in Å | moments at x = 0 and 1, in μB", "nearest_atoms": ["As1 | 0.59 -0.59 0.59 | 0.09 -0.09 0.09 | 0.00 0.20", "Ge1 | -0.59 0.59 -0.59 | 0.08 -0.08 0.08 | 0.00 0.01", "C1 | -1.46 -0.64 -1.46 | 0.01 0.01 0.01 | 0.00 0.00", "C2 | -1.47 1.46 0.64 | 0.01 -0.01 -0.01 | 0.00 0.00", "C3 | 0.64 1.46 -1.47 | -0.01 -0.01 0.01 | 0.00 0.00", "C4 | -0.55 -1.53 1.53 | -0.07 -0.01 0.01 | 0.00 0.09", "C5 | 1.53 -1.53 -0.55 | 0.01 -0.01 -0.07 | 0.00 0.09", "C6 | 1.53 0.55 1.53 | 0.01 0.07 0.01 | 0.00 0.09", "C7 | 0.49 1.35 2.31 | 0.00 0.02 0.00 | 0.00 0.01", "C8 | -1.35 -2.31 0.49 | -0.02 0.00 0.00 | 0.00 0.01", "C9 | -1.35 -0.49 2.31 | -0.02 0.00 0.00 | 0.00 0.01"]}, "curves_in_HSE06": {"columns": "x | Q in u½Å | the cell's energy in eV above its own minimum, of As_C–Ge_C(+1) | of As_C–Ge_C(0). Brackets mark a point that the curve leaves out, as one charge's electrons are changing their state there or before it, and a dash one that wasn't obtained.", "points": ["-2.29 | -4.29 | 2.604 | –", "-1.68 | -3.15 | 1.401 | –", "-1.10 | -2.06 | 0.599 | –", "-0.53 | -0.99 | 0.139 | (0.566)", "0.00 | 0.00 | 0.000 | (0.361)", "0.25 | 0.47 | 0.031 | 0.224", "0.50 | 0.94 | 0.125 | 0.108", "0.75 | 1.40 | 0.283 | 0.029", "1.00 | 1.87 | 0.504 | 0.000", "1.56 | 2.92 | 1.232 | 0.168", "2.04 | 3.82 | 2.126 | 0.617", "2.54 | 4.76 | 3.316 | 1.407", "3.07 | 5.74 | 4.860 | 2.601"]}, "host_crystal": {"primitive_cell_Å": ["0.0000 1.7799 -1.7799", "-1.7799 -1.7799 0.0000", "0.0000 1.7799 1.7799"], "supercell_matrix": [[-3, 0, 3], [-3, 0, -3], [-3, -6, -3]], "nearest_image_Å": 10.7, "means_over_directions_in_r²SCAN": {"optical_permittivity": 5.78, "static_permittivity": 5.78}, "masses_of_one_band_and_valley_in_HSE06": {"electron": {"density_of_states": 0.48, "harmonic_mean": 0.37}, "hole": {"density_of_states": 0.61, "harmonic_mean": 0.33}}}, "notes_on_the_results": {"notes_with_values_in_HSE06_unless_they_name_another_method": ["As_C–Ge_C(0) is never the lowest charge if another defect of the same atoms counts at -1 (a negative U), by at least 0.62 eV: +1 and -1 are equal at 4.18 eV from the valence band's edge.", "In the search for starts this pair at +1 and 0 lay above its separated parts at every Fermi level, so there it isn't bound, and would last only while they can't move."]}, "run_times": ["HSE06 relaxation and search for lower electronic states in our DFT code, 3 runs (216 atoms): 23 to 34 s each on one H100.", "HSE06 in our DFT code: both charges' relaxations, the points of both curves, and the searches for lower electronic states (216 atoms): 158 s on one H100.", "HSE06 relaxation of the perfect supercell, and band edges in the primitive cell, in our DFT code (216 atoms): 9 s on one H200.", "HSE06 electron–phonon couplings with the band edges in our DFT code (216 atoms): 100 s on one H100.", "DD-r²SCAN in our DFT code: both charges' relaxations, the points of both curves, and the searches for lower electronic states (216 atoms): 209 s on one H100.", "DD-r²SCAN relaxation of the perfect supercell, and band edges in the primitive cell, in our DFT code (216 atoms): 15 s on one H200.", "HISS in our DFT code: both charges' relaxations, the points of both curves, and the searches for lower electronic states (216 atoms): 196 s on one H100.", "HISS relaxation of the perfect supercell, and band edges in the primitive cell, in our DFT code (216 atoms): 27 s on one H200.", "r²SCAN in our DFT code: both charges' relaxations, the points of both curves, and the searches for lower electronic states (216 atoms): 689 s on 32 vCPUs (Intel Xeon 6975P-C).", "r²SCAN relaxation of the perfect supercell, and band edges in the primitive cell, in our DFT code (216 atoms): 27 s on 32 vCPUs (Intel Xeon)."]}